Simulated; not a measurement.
{"formula": "Sr3Ta2VO9", "space_group": "P-3m1", "property": "altermagnetism and spin splitting", "method": {"name": "r²SCAN+U (U = 1 eV on V)", "program": "dft", "known_error": "Its classing of a given order agreed with a second analysis for all 137 antiferromagnets in our tests, so it is as sure as the calculated order and structure."}, "notes": ["These values belong to the calculated collinear order, which may well not be the real one, and another order would have others.", "The values leave out spin–orbit coupling.", "The remaining notes are on the crystal's structure and ground state.", "In our tests on oxides, the gap in r²SCAN with a U missed measured ones by 0.5 eV on average, and was about as often too wide as too narrow.", "r²SCAN+U can choose the wrong magnetic order, or give one to a crystal that really has none."], "caution": "The crystal's structure or ground state is in some doubt; see the notes after the results.", "structure": {"cell": {"a": 5.664, "c": 6.97}, "sites": [["Sr", "1a", 0, 0, 0], ["Sr", "2d", "1/3", "2/3", 0.3393], ["Ta", "2d", "1/3", "2/3", 0.8236], ["V", "1b", 0, 0, 0.5], ["O", "3e", 0.5, 0, 0], ["O", "6i", 0.1694, 0.8306, 0.6724]], "relaxed_in": "r²SCAN+U (U = 1 eV on V)", "starting_structure": "a calculated one from the Alexandria database"}, "values": {"is_altermagnet": false, "largest_spin_moment_within_a_sphere_μB": 1.97}, "ground_state": {"method": "r²SCAN+U", "program": "dft", "energy_above_hull_meV_per_atom": 0, "magnetic_order": "antiferromagnetic"}, "notes_on_the_results": {"notes": ["In the calculated order, spins are opposed in 2/3 of the V–V pairs at 5.66 Å and in none at 6.97 Å. The real crystal's pattern can be another.", "It isn't an altermagnet, since a translation takes one spin's atoms to the other's, which makes the two spins' bands the same at every k-point. None of the orders that were searched is one.", "The remaining notes are on the crystal's structure and ground state.", "The lowest calculated mixture of competing phases rests on the fitted energy of V, with which that metal's compounds are usually off by 0.1 eV for each of its atoms, and seldom by over 0.3. Alloys and other metal-rich compounds of V are left out in r²SCAN+U, and one of them might lower the mixture.", "A non-collinear magnetic order, of which none was calculated, is likely to be lower."]}}